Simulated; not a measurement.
{"formula": "YCl4", "space_group": "C2/m", "property": "relaxed structure and formation energy", "method": {"name": "r²SCAN+rVV10", "program": "dft", "known_error": "On layered crystals in our tests, it missed measured formation enthalpies by 0.08 eV per atom and volumes by 1.9% on average. Its competing phases and elements may have used any of our builds. Put on one zero, their energies agreed within 0.13 meV per atom in nine of ten, but about one magnetic run in fifty ended in another state."}, "notes": ["A learned potential took the relaxation's first steps, and DFT finished it. No distortion of lower symmetry was looked for, except any that an order of spins or orbitals brings, so the crystal may be unstable against one.", "The hull is built from a list of measured and predicted phases of these elements, in the same method. Most of those were relaxed by a learned potential and then loosely by DFT, which in a few left the potential's cell as it was.", "In our tests the cohesive energies of 22 transition metals missed by 0.4 eV per atom on average, and a compound carries its elements' errors in proportion.", "A label such as Cl1 counts that element's sites, in the structure's order.", "Our list of phases has no other structure of this formula, so none was compared.", "The gap of a halide in r²SCAN+rVV10 is typically 25 to 35% too narrow, by our tests."], "structure": {"cell": {"a": 6.966, "b": 11.914, "c": 8.256, "beta": 98.83}, "sites": [["Y", "4g", 0, 0.1686, 0], ["Cl", "4i", 0.0864, 0, 0.8145], ["Cl", "4i", 0.3739, 0, 0.5434], ["Cl", "8j", 0.1551, 0.3137, 0.8171]], "relaxed_in": "r²SCAN+rVV10", "before_relaxation": {"source": "a calculated one from the Open Quantum Materials Database", "space_group": "C2/m", "cell": {"a": 7, "b": 11.915, "c": 8.797, "beta": 95.23}, "sites": [["Y", "4g", 0, 0.1692, 0], ["Cl", "4i", 0.1053, 0, 0.8282], ["Cl", "4i", 0.3846, 0, 0.5591], ["Cl", "8j", 0.1691, 0.3144, 0.8284]]}}, "values": {"formation_energy_eV_per_atom": -2.148, "energy_above_hull_meV_per_atom": 57, "cohesive_energy_eV_per_atom": 4.07, "band_gap_eV": 3.26, "gap_is_direct": false, "least_direct_gap_eV": 3.3, "density_g_per_cm3": 2.26, "volume_Å3_per_atom": 33.85, "magnetic_order": "none", "dimensions_of_bonding": 2, "is_polar": false, "nearest_neighbours_Å": {"Cl–Cl": 2.0, "Y–Cl": 2.63}, "neighbours": {"Y": "6 Cl (2 at 2.63, 2 at 2.64 and 2 at 2.65 Å) [YCl₆ octahedron, angles 81 to 98°]", "Cl1": "2 Y at 2.65 Å (99° apart)", "Cl2": "1 Cl at 2.00 Å", "Cl3": "2 Y at 2.63 and 2.64 Å (98° apart)"}, "shortest_distances_of_other_pairs_Å": {"Y–Y": 3.99}, "lowest_mixture_of_other_formulas": [{"formula": "YCl3", "space_group": "Cmcm", "share_of_atoms": 0.8, "formation_energy_eV_per_atom": -2.705, "structure_is_from": "our own calculations"}, {"formula": "Cl2", "space_group": "Cmce", "share_of_atoms": 0.2, "formation_energy_eV_per_atom": -0.207, "structure_is_from": "the Materials Project"}], "energy_above_that_mixture_meV_per_atom": 57}, "notes_on_the_results": {"notes": ["Through its 6 Cl, Y shares edges with 3 Y.", "The strongest bonds, judged by their lengths, form layers and separate Cl₂ groups, and the shortest contact between those is Cl–Cl at 3.22 Å.", "The formation energy is relative to hcp Y (ferromagnetic in r²SCAN+rVV10, unlike the real metal; the moments lower that metal by about 40 meV per Y atom) and Cl₂ molecules.", "The YCl₃ in the mixture lies 29 meV per atom below a measured form, which is in space group C2/m (COD 1528118).", "No moments survive from a start with parallel spins.", "The band gap is indirect, from the zone-boundary point k = (0, 0, 0.5) to the zone-boundary point k = (0.5, 0.5, 0). The least direct gap lies at a point near k = (0.49, 0.03, 0). Here k is in the reciprocal axes of the conventional cell."]}, "run_times": {"relaxation_and_ground_state": ["The learned potential PET-MAD, first guess at the structure, which DFT may not use (10 atoms): 12 s on 4 vCPUs (AMD EPYC).", "r²SCAN+rVV10 single point (10 atoms, 30 k-points, spin-polarised): 11 s on 4 vCPUs (Intel Xeon).", "r²SCAN+rVV10 relaxation, 3 runs (10 atoms): from 6 s (30 k-points, 2 steps) to 15 s (30 k-points, 10 steps) on 16 vCPUs (Intel Xeon), summing to 30 s.", "r²SCAN+rVV10 single point with band energies, 2 runs (10 atoms, 30 k-points): 6 s (bands at 44 k-points) and 7 s (bands at 77 k-points) on 16 vCPUs (Intel Xeon).", "r²SCAN+rVV10 single point with band energies, 2 runs (10 atoms, 30 k-points, bands at 20 k-points): 12 to 13 s each on 4 vCPUs (Intel Xeon).", "Together these used 15 vCPU-minutes."]}}